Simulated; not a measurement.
{"title": "PCl₃(g) → PCl₂* + Cl*, at neighbouring atoms of two dimers in one row (bare Si and bare Si) on otherwise H-covered Si(001)-2×1", "sort": "dissociative adsorption", "process": "epitaxy on Si from the vapour, or its doping, pretreatment or contamination", "equation": "PCl₃(g) → PCl₂* + Cl*", "surface": "H-covered Si(001)-2×1: rows of dimers, eight to a cell. Each dangling bond bears H, except at the reacting site. The site is neighbouring atoms of two dimers in one row (Si and Si), which are bare. What it costs to uncover a site isn't counted. In the equation, * marks a group on the surface.", "molecules": ["phosphorus trichloride"], "series": [{"series": "dissociative adsorption, as the reaction changes (crystal: Si; face: (001)-2×1; cover of the other sites: H; at neighbouring atoms of two dimers in one row (bare Si and bare Si))", "what_changes": "the reaction", "here": "PCl₃(g) → PCl₂* + Cl*"}, {"series": "dissociative adsorption, as the site changes (reaction: PCl₃(g) → PCl₂* + Cl*; crystal: Si; face: (001)-2×1; cover of the other sites: H)", "what_changes": "the site", "here": "at neighbouring atoms of two dimers in one row (bare Si and bare Si)"}], "method": {"slab": "The slab has 7 atomic layers, and was built at the bulk's r²SCAN+rVV10 lattice constants. Its lowest two layers are held, as is the underside's ending of H. The top's reconstruction and cover were chosen, and weren't tested against others. For this record DFT relaxed all but the 64 held atoms of the slab's 158 (Si₁₁₂H₄₆), in a periodic cell of 15.37 by 15.37 Å at 90° (2.36 nm²) that is 25 Å high.", "dft": "Plane-wave PAW DFT in our DFT code, with a cutoff of 510 eV (around which the plane waves fade out), the single k-point (0.25, 0.25), Gaussian smearing of 0.02 eV and a dipole correction. Each gas is one molecule in a box, at the same cutoff. Structures were converged on r²SCAN+rVV10's own forces, to 0.03 eV/Å unless a doubt says otherwise, by our optimiser, in which a learned potential only chooses the next point. Each energy is then a single point with a search for lower electronic states, magnetic ones included. The values in HSE06-D3(BJ), rev-vdW-DF2, RPBE and ωB97M-V are such single points on r²SCAN+rVV10's structures, and not those methods' own minima or saddles. RPBE has no dispersion term, so can put a state that dispersion binds, as it does a large adsorbed molecule, far too high.", "search": "Paths were searched with the potential PET-MAD (PET-MAD-S 1.6, learned from r²SCAN without spin), with D3(BJ) added. From 2 choices of reacting atoms it relaxed 112 poses with the bonds half made, tried to climb from 19 of them to saddles, and drove the bonds from 10 other starts, and found 10 paths, repeats included. 3 of the lowest paths were then tried in DFT. The record gives one that runs downhill from the gas if there is one, and otherwise the lowest, preferring those without side reactions. Each saddle has a negative curvature in DFT, and was followed down on both sides. A lower path, or another reaction altogether, may exist. Any barrier between the gas and the path's start wasn't searched for in DFT.", "zero_point_terms": "They are harmonic, from the vibrations of 13 atoms at and around the reacting bonds, with all the others held. Each is for r²SCAN+rVV10's own states, and needn't suit a method whose value is between others."}, "known_errors": ["This sort of step missed our check against measurements. Against 3 measured activation energies of hydrides' and HCl's sticking on Si(001) and Ge(001), with zero-point terms added and the lowest of our mechanisms for each, r²SCAN+rVV10 was off by 0.33 eV on average (98% of their mean size), and too low in each. On the same structures the error was 0.26 eV (77%) in HSE06-D3(BJ), 0.21 eV (62%) in rev-vdW-DF2, 0.19 eV (57%) in RPBE. An apparent activation energy of sticking is only a rough measure of the saddle's energy from the gas.", "In 94 random steps of this kind, a second search with two to four times the tries found a path more than 0.1 eV lower, or one with no barrier, in 6, where barriers averaged 1.0 eV. Six slower ones hadn't ended, and neither search can find a mechanism that wasn't among its routes.", "On our structures, mostly of non-metals, VASP's single points repeated 133 of r²SCAN+rVV10's barriers to 0.008 eV on average (1% of their mean size), and 159 reaction energies to 0.012 eV (1%). A finer k-mesh moved such values by under 0.01 eV on average (under 1%), and by 0.17 eV at most.", "Energies are electronic ones, extrapolated to no smearing, with no zero-point, thermal or entropy terms and no spin–orbit coupling. They hold for this slab and coverage, and the slab's size wasn't varied for this case."], "reacting_bonds": {"site_and_mechanism": "PCl₂ goes to a surface Si atom and Cl to the other", "bonds_to_form": ["P159–Si11", "Cl160–Si15"], "bonds_to_break": ["P159–Cl160"]}, "outcome": "One saddle was found on the path.", "values": [{"quantity": "barrier", "definition": "The energy of the saddle less that of the path's start.", "eV": {"r²SCAN+rVV10": 0.11, "HSE06-D3(BJ)": 0.11, "rev-vdW-DF2": 0.09, "RPBE": 0.08, "ωB97M-V": 0.09}, "agreement": "The slab's 4 methods with dispersion span 0.02 eV, or 18% of r²SCAN+rVV10's value.", "zero_point_term_to_add_eV": {"r²SCAN+rVV10": -0.01}}, {"quantity": "saddle's energy from the gas", "definition": "The energy of the saddle less that of the reactants apart. It's negative where the saddle lies below the gas's level.", "eV": {"r²SCAN+rVV10": -1.0, "HSE06-D3(BJ)": -1.16, "rev-vdW-DF2": -1.16, "RPBE": -0.06, "ωB97M-V": -1.14}, "agreement": "The slab's 4 methods with dispersion agree on the sign, and span 0.16 eV, or 16% of r²SCAN+rVV10's value. RPBE, without dispersion, has the same sign as r²SCAN+rVV10.", "zero_point_term_to_add_eV": {"r²SCAN+rVV10": 0.02}}, {"quantity": "reverse barrier", "definition": "The energy of the saddle less that of the path's end.", "eV": {"r²SCAN+rVV10": 2.29, "HSE06-D3(BJ)": 2.37, "rev-vdW-DF2": 2.09, "RPBE": 2.3, "ωB97M-V": 2.62}, "agreement": "The slab's 4 methods with dispersion span 0.53 eV, or 23% of r²SCAN+rVV10's value.", "zero_point_term_to_add_eV": {"r²SCAN+rVV10": -0.02}}, {"quantity": "adsorption energy", "definition": "The energy of the path's start less that of the reactants apart. It's negative where the gas binds. In that state Si11–P159 formed already, though none of the step's bonds has parted. Only places near the reacting sites were searched.", "eV": {"r²SCAN+rVV10": -1.12, "HSE06-D3(BJ)": -1.27, "rev-vdW-DF2": -1.24, "RPBE": -0.14, "ωB97M-V": -1.23}, "agreement": "The slab's 4 methods with dispersion agree on the sign, and span 0.15 eV, or 13% of r²SCAN+rVV10's value. RPBE, without dispersion, has the same sign as r²SCAN+rVV10.", "zero_point_term_to_add_eV": {"r²SCAN+rVV10": 0.03}}, {"quantity": "reaction energy", "definition": "The energy of the path's end less that of the reactants apart. It's negative where the step releases energy. The product is the minimum in which this path ends, and may not be the lowest.", "eV": {"r²SCAN+rVV10": -3.3, "HSE06-D3(BJ)": -3.53, "rev-vdW-DF2": -3.24, "RPBE": -2.36, "ωB97M-V": -3.76}, "agreement": "The slab's 4 methods with dispersion agree on the sign, and span 0.52 eV, or 16% of r²SCAN+rVV10's value. RPBE, without dispersion, has the same sign as r²SCAN+rVV10.", "zero_point_term_to_add_eV": {"r²SCAN+rVV10": 0.04}}], "rate_constants": {"about": "log₁₀ of rates in s⁻¹ over one saddle at one site, by harmonic transition-state theory. Each takes its method's energies, and r²SCAN+rVV10's quantum vibrations of the atoms that the zero-point terms cover, with those under 50 cm⁻¹ raised to that. The spread is that of the methods with dispersion. It isn't the whole error, since tunnelling, other paths, anharmonic motion and the other atoms' entropy are left out. None is given where a barrier is too low for the theory, or from a molecule that the method binds by under 3kT. They haven't been checked against measurements, and aren't rates of growth or etching.", "tables": [{"of": "From the path's start over the saddle. The molecule can desorb instead, so this doesn't rank gases by how readily they react.", "rates": [{"celsius": 400, "log10_per_second": {"r²SCAN+rVV10": 11.7, "HSE06-D3(BJ)": 11.7, "rev-vdW-DF2": 11.9, "RPBE": null, "ωB97M-V": 11.8}, "spread_in_decades": 0.2}, {"celsius": 600, "log10_per_second": {"r²SCAN+rVV10": 11.9, "HSE06-D3(BJ)": 11.9, "rev-vdW-DF2": 12.0, "RPBE": null, "ωB97M-V": 12.0}, "spread_in_decades": 0.1}, {"celsius": 800, "log10_per_second": {"r²SCAN+rVV10": 12.0, "HSE06-D3(BJ)": 12.0, "rev-vdW-DF2": 12.1, "RPBE": null, "ωB97M-V": 12.1}, "spread_in_decades": 0.1}, {"celsius": 1000, "log10_per_second": {"r²SCAN+rVV10": 12.1, "HSE06-D3(BJ)": 12.1, "rev-vdW-DF2": 12.2, "RPBE": null, "ωB97M-V": 12.2}, "spread_in_decades": 0.1}]}, {"of": "Backwards from the path's end over the saddle.", "rates": [{"celsius": 400, "log10_per_second": {"r²SCAN+rVV10": -5.0, "HSE06-D3(BJ)": -5.6, "rev-vdW-DF2": -3.5, "RPBE": -5.1, "ωB97M-V": -7.5}, "spread_in_decades": 4.0}, {"celsius": 600, "log10_per_second": {"r²SCAN+rVV10": -1.1, "HSE06-D3(BJ)": -1.6, "rev-vdW-DF2": 0.1, "RPBE": -1.2, "ωB97M-V": -3.0}, "spread_in_decades": 3.1}, {"celsius": 800, "log10_per_second": {"r²SCAN+rVV10": 1.4, "HSE06-D3(BJ)": 1.0, "rev-vdW-DF2": 2.3, "RPBE": 1.3, "ωB97M-V": -0.2}, "spread_in_decades": 2.5}, {"celsius": 1000, "log10_per_second": {"r²SCAN+rVV10": 3.0, "HSE06-D3(BJ)": 2.7, "rev-vdW-DF2": 3.9, "RPBE": 3.0, "ωB97M-V": 1.8}, "spread_in_decades": 2.1}]}]}, "states": {"about": "All of these are r²SCAN+rVV10's, unless a key names another method. An atom's number is its place in the cell, and a bonded neighbour is any atom within about 1.3 times the sum of the covalent radii, which at a saddle can be a mere contact. Energies count from the surface before the step, with any arriving gas far away. An imaginary wavenumber is from DFT's curvature along a direction that the optimiser's model gave, so its size is a lower limit. Stiff vibrations are the harmonic ones above 1300 cm⁻¹, of the atoms around the reacting bonds alone. Bader's charges are left out where their basins were doubtful, and on a slab with covalent bonds between like atoms, where their signs can mislead. Löwdin's are on another scale, and are too positive by the electrons that their orbitals miss, as their mean shows. Atoms' moments are Hirshfeld's. A slab's gap and edges are those of the whole thin slab at its k-points, surface states and underside included, so they aren't the material's own. Those points omit Γ, so they can overstate even the slab's gap, and serve only to compare states. Where a molecule has no bound empty level, its LUMO is a state of its box. The dipole is the whole cell's, and is positive where its positive end is on top.", "in_order": [{"state": "the surface before the step", "is": "a minimum", "stiff_vibrations_per_cm": [2157, 2160], "bonded_neighbours_Å": {"Si11": "Si27 2.34, Si23 2.34, Si12 2.40", "Si15": "Si31 2.34, Si27 2.34, Si16 2.40"}, "loewdin_charges_e": {"Si11": 0.03, "Si15": 0.02, "mean of all atoms": 0.04}, "moments_muB": {"cell": 0.0, "Si15": -0.57, "Si11": 0.57}, "gap_eV": {"r²SCAN+rVV10": 1.24, "HSE06-D3(BJ)": 1.55}, "band_edges_from_the_vacuum_eV": {"r²SCAN+rVV10": {"highest_filled": -5.13, "lowest_empty": -3.89}, "HSE06-D3(BJ)": {"highest_filled": -5.3, "lowest_empty": -3.74}}, "dipole_e_Å": 0.19}, {"state": "the arriving gas", "is": "a molecule of PCl₃", "lengths_Å": {"P159–Cl160": 2.06}, "bonded_neighbours_Å": {"P159": "Cl160 2.06, Cl161 2.06, Cl162 2.06", "Cl160": "P159 2.06"}, "loewdin_charges_e": {"P159": 0.76, "Cl160": -0.16, "mean of all atoms": 0.07}, "homo_lumo_gap_eV": {"r²SCAN+rVV10": 5.21, "HSE06-D3(BJ)": 6.04}}, {"state": "the path's start", "is": "a minimum", "energy_eV": -1.12, "lengths_Å": {"P159–Si11": 2.44, "Cl160–Si15": 3.31, "P159–Cl160": 2.33}, "stiff_vibrations_per_cm": [2208, 2211], "bonded_neighbours_Å": {"Si11": "Si27 2.35, Si12 2.41, Si23 2.43, P159 2.44", "Si15": "Si27 2.34, Si16 2.41, Si31 2.43, P159 2.46", "P159": "Cl162 2.07, Cl161 2.20, Cl160 2.33, Si11 2.44, Si15 2.46", "Cl160": "P159 2.33"}, "loewdin_charges_e": {"Si11": 0.14, "Si15": 0.15, "P159": 0.67, "Cl160": -0.36, "mean of all atoms": 0.04}, "gap_eV": {"r²SCAN+rVV10": 1.51, "HSE06-D3(BJ)": 1.98}, "dipole_e_Å": -0.16, "other_bonds_since_the_reactants": "Si15–P159 formed"}, {"state": "the saddle", "is": "a saddle", "energy_eV": -1.0, "lengths_Å": {"P159–Si11": 2.44, "Cl160–Si15": 2.8, "P159–Cl160": 2.59}, "angles_deg": {"Cl160–P159–Si11": 96, "P159–Cl160–Si15": 54}, "imaginary_wavenumber_per_cm": 104, "stiff_vibrations_per_cm": [2196, 2203], "bonded_neighbours_Å": {"Si11": "Si27 2.34, Si12 2.42, Si23 2.42, P159 2.44", "Si15": "Si27 2.33, Si31 2.42, Si16 2.43, P159 2.47", "P159": "Cl162 2.06, Cl161 2.11, Cl160 2.59, Si11 2.44, Si15 2.47", "Cl160": "P159 2.59"}, "loewdin_charges_e": {"Si11": 0.11, "Si15": 0.21, "P159": 0.65, "Cl160": -0.43, "mean of all atoms": 0.04}, "gap_eV": {"r²SCAN+rVV10": 1.5, "HSE06-D3(BJ)": 1.96}, "dipole_e_Å": -0.04}, {"state": "the path's end", "is": "a minimum", "energy_eV": -3.3, "lengths_Å": {"P159–Si11": 2.31, "Cl160–Si15": 2.09, "P159–Cl160": 3.91}, "stiff_vibrations_per_cm": [2163, 2174], "bonded_neighbours_Å": {"Si11": "P159 2.31, Si23 2.36, Si27 2.37, Si12 2.40", "Si15": "Cl160 2.09, Si27 2.35, Si31 2.35, Si16 2.41", "P159": "Cl162 2.08, Cl161 2.08, Si11 2.31", "Cl160": "Si15 2.09"}, "loewdin_charges_e": {"Si11": 0.11, "Si15": 0.37, "P159": 0.46, "Cl160": -0.24, "mean of all atoms": 0.04}, "gap_eV": {"r²SCAN+rVV10": 1.95, "HSE06-D3(BJ)": 2.41}, "dipole_e_Å": -0.07}]}, "structures": {"about": "Positions in Å of the reacting groups and the atoms that hold them, with the vacuum along +z. The slab is periodic in its plane, so two bonded atoms may be printed a cell apart. The minima and saddles are r²SCAN+rVV10's.", "the path's start": "Si11 8.54 7.87 14.98; Si12 10.94 7.68 14.97; Si15 8.54 11.35 14.98; Si16 10.94 11.53 14.97; Si23 7.77 5.83 13.91; Si27 7.85 9.61 13.57; Si31 7.77 13.39 13.91; P159 8.10 9.60 16.65; Cl160 5.88 9.62 15.94; Cl161 10.12 9.60 17.50; Cl162 7.33 9.55 18.57", "the saddle": "Si11 8.51 7.87 14.95; Si12 10.92 7.69 14.94; Si15 8.50 11.34 14.98; Si16 10.93 11.53 14.98; Si23 7.77 5.81 13.90; Si27 7.86 9.62 13.54; Si31 7.78 13.38 13.90; P159 8.24 9.56 16.68; Cl160 5.97 10.48 15.82; Cl161 10.10 9.50 17.68; Cl162 7.16 9.22 18.40", "the path's end": "Si11 8.47 7.67 14.97; Si12 10.88 7.70 14.96; Si15 8.42 11.53 14.95; Si16 10.83 11.53 14.98; Si23 7.80 5.75 13.79; Si27 7.79 9.60 13.78; Si31 7.79 13.46 13.75; P159 7.84 7.65 17.19; Cl160 7.64 11.54 16.89; Cl161 9.12 6.15 17.81; Cl162 6.06 6.60 16.94"}, "run_times": ["relaxations with the learned potential PET-MAD and D3(BJ) (158 atoms): 51 s on 8 vCPUs (AMD EPYC).", "r²SCAN+rVV10 relaxation in our DFT code, with the learned potential PET-MAD choosing the steps, 7 runs (158 to 162 atoms): 43 to 257 s each on 16 vCPUs (AMD EPYC, Intel Xeon).", "r²SCAN+rVV10 single point in our DFT code, with a search for lower electronic states, 10 runs (158 to 162 atoms): 171 to 370 s each on 16 vCPUs (AMD EPYC, Intel Xeon).", "search for the step's paths with the learned potential PET-MAD and D3(BJ) (162 atoms): 2,173 s on 16 vCPUs (AMD EPYC).", "r²SCAN+rVV10 relaxation of a molecule in our DFT code, with the learned potential PET-MAD choosing the steps (4 atoms): 27 s on 8 vCPUs (AMD EPYC).", "r²SCAN+rVV10 single point of a molecule in our DFT code, with a search for lower electronic states (4 atoms): 20 s on 8 vCPUs (AMD EPYC).", "r²SCAN+rVV10 search for saddles and their ends in our DFT code, with the learned potential PET-MAD choosing the steps (162 atoms): 3,315 s on 16 vCPUs (Intel Xeon).", "rev-vdW-DF2 single point of a molecule in our DFT code, with a search for lower electronic states (4 atoms): 22 s on 8 vCPUs (AMD EPYC).", "RPBE single point of a molecule in our DFT code, with a search for lower electronic states (4 atoms): 11 s on 8 vCPUs (AMD EPYC).", "HSE06-D3(BJ) single point of a molecule in our DFT code, with a search for lower electronic states (4 atoms): 25 s on 8 vCPUs (AMD EPYC).", "ωB97M-V single point of a molecule in our DFT code, with a search for lower electronic states (4 atoms): 53 s on 8 vCPUs (Intel Xeon).", "rev-vdW-DF2 single point in our DFT code, with a search for lower electronic states (158 atoms): 177 s on 16 vCPUs (AMD EPYC).", "RPBE single point in our DFT code, with a search for lower electronic states (158 atoms): 117 s on 16 vCPUs (AMD EPYC).", "HSE06-D3(BJ) single point in our DFT code, with a search for lower electronic states (158 atoms): 20 s on one H200.", "ωB97M-V single point in our DFT code, with a search for lower electronic states (158 atoms): 78 s on one H200.", "rev-vdW-DF2 single points on 3 structures in our DFT code, with a search for lower electronic states (162 atoms): 592 s on 16 vCPUs (Intel Xeon).", "RPBE single points on 3 structures in our DFT code, with a search for lower electronic states (162 atoms): 671 s on 16 vCPUs (Intel Xeon).", "HSE06-D3(BJ) single points on 3 structures in our DFT code, with a search for lower electronic states (162 atoms): 78 s on one H100.", "ωB97M-V single points on 3 structures in our DFT code, with a search for lower electronic states (162 atoms): 207 s on one H100.", "r²SCAN+rVV10 force constants by finite differences in our DFT code, 4 runs (158 to 162 atoms): 947 to 2,806 s each on 16 vCPUs (AMD EPYC, Intel Xeon).", "r²SCAN+rVV10 force constants by finite differences in our DFT code (4 atoms): 93 s on 8 vCPUs (AMD EPYC)."]}